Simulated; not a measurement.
{"formula": "AgGa5Te8", "space_group": "C2", "property": "spin–orbit splittings at the band edges", "method": {"name": "r²SCAN with spin–orbit coupling", "program": "dft", "known_error": "In our tests on 11 semiconductors with no atom heavier than tellurium, r²SCAN's split-off energies were typically 5% under the measured ones (in Carrier and Wei, arXiv:cond-mat/0403409), while its gaps are usually too narrow, and its spin splittings have had only one test against measurement (Sakano et al., arXiv:1205.3005)."}, "notes": ["The bands, and so the gap, were made self-consistent with spin–orbit coupling, with no atom moved.", "Coordinates of k are in the reciprocal axes of the conventional cell.", "The remaining notes are on the crystal's structure and ground state.", "The ground state's two gaps alone don't show whether spin–orbit coupling has inverted the bands.", "r²SCAN+rVV10 puts Cu's and Ag's filled d levels too high, so such a compound's gap is typically 0.6 to 1.1 eV too narrow, and can close.", "With spin–orbit coupling a gap in r²SCAN+rVV10 is usually too narrow, unless the bands are inverted, so it needn't be nearer the real one than the gap without."], "caution": "Some of these results are doubtful; see the notes after them.", "values": {"r²SCAN_gap_without_the_coupling_eV": 0.36, "r²SCAN_gap_with_the_coupling_eV": 0.2, "valence_top_at": "near k = (0, 0, 0.01)", "conduction_bottom_at": "near k = (0, 0, 0.01)", "valence_spin_splitting_meV": 1, "valence_spin_splitting_coefficient_α_eV_Å": 0.21, "conduction_spin_splitting_meV": 3, "conduction_spin_splitting_coefficient_α_eV_Å": 0.4}, "structure": {"cell": {"a": 8.497, "b": 11.877, "c": 8.516, "beta": 90.36}, "sites": [["Ag", "2a", 0, 0, 0], ["Ga", "2a", 0, 0.4835, 0], ["Ga", "2b", 0, 0.01, 0.5], ["Ga", "2b", 0, 0.4949, 0.5], ["Ga", "4c", 0.2358, 0.2465, 0.2515], ["Te", "4c", 0.0073, 0.6277, 0.2477], ["Te", "4c", 0.0265, 0.1368, 0.7435], ["Te", "4c", 0.2435, 0.8669, 0.4822], ["Te", "4c", 0.2477, 0.3569, 0.9876]], "relaxed_in": "r²SCAN+rVV10", "starting_structure": "a guess, made by putting other elements into another crystal's structure, and relaxing or resizing it with learned potentials"}, "ground_state": {"method": "r²SCAN+rVV10", "program": "dft", "energy_above_hull_meV_per_atom": 0, "magnetic_order": "none"}, "notes_on_the_results": {"notes": ["In so narrow a gap the coupling may have inverted the bands, which this calculation doesn't check.", "r²SCAN's gap with the coupling, 0.20 eV, is well under HSE06's with spin–orbit coupling, 0.52, which can make the spin splittings many times too large.", "Without the coupling, the valence edge at Γ has three levels within 212 meV. With it, the second pair of levels there lies 132 meV lower than the first, and the third 664 meV lower. The closest fit to one threefold level has a split-off energy of 579 meV. That doesn't count as a value, since the coupling may have carried them past the other edge.", "Without the coupling, the conduction edge isn't a threefold level that lies clear of the other bands, so it gets no split-off energy.", "Spins at the valence edge: the band's two branches lie 1.2 meV apart. The edge lies 0.004 Å⁻¹ from Γ, where time reversal makes them meet, and under 1 meV higher than the band there. Near Γ they part by 2αk, with a linear coefficient α of 0.21 eV Å along [3 0 2] and 0.11 across it. The spins mix Rashba's pattern with Dresselhaus's. Their component along any one axis makes up at most 63% of their squared length, with each direction of k weighted by its splitting squared. Rashba's pattern makes up 26% of the spins' squared length, with the same weights.", "Spins at the conduction edge: the band's two branches lie 3.0 meV apart. The edge lies 0.004 Å⁻¹ from Γ, where time reversal makes them meet, and under 1 meV lower than the band there. Near Γ they part by 2αk, with a linear coefficient α of 0.40 eV Å roughly along [0 0 1] and next to nothing across it. The spins keep mostly to one axis, along [1 0 0]. Their component along it makes up 99% of their squared length, with each direction of k weighted by its splitting squared. Rashba's pattern makes up 53% of the spins' squared length, with the same weights.", "The remaining notes are on the crystal's structure and ground state.", "An estimate puts this formula's other structure higher. It rests on a stored DFT result in the DFT code's r²SCAN, shifted by a fit to the scale of the DFT code's r²SCAN+rVV10. Only the shift depends on a structure that a learned potential relaxed."]}, "run_times": {"this_property": ["r²SCAN single point (14 atoms, 24 k-points): 19 s on 4 vCPUs (AMD EPYC).", "r²SCAN single point (14 atoms, 5×5×5 k-mesh): 33 s on 16 vCPUs (Intel Xeon).", "r²SCAN single point with band energies, 2 runs (14 atoms, 63 k-points): 20 s (bands at 13 k-points) and 42 s (bands at 113 k-points) on 16 vCPUs (AMD EPYC).", "r²SCAN single point with band energies (14 atoms, 63 k-points, bands at 5 k-points): 43 s on 4 vCPUs (AMD EPYC).", "r²SCAN+SOC single point with band energies (14 atoms, 45 k-points, with a search for the band edges over many further k-points): 2.2 min on 16 vCPUs (AMD EPYC).", "Together these used 64 vCPU-minutes."]}}